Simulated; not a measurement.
{"series": "Ions by the loss of Cp from MCp(NH2)3, in the gas", "what_changes": "the central atom, M", "about": "These values are gathered from the members' own records, and the series may have further members that aren't given here. A pair of members is compared in the methods that have both. The methods disagree on it if two put it in opposite orders, each by more than any stated margin, and it's otherwise too close to tell if one is within that margin. Signs are counted likewise. A percentage is null where the mean size is within the margin. Agreement between methods doesn't show that they're right.", "quantities": [{"quantity": "the threshold at 0 K of dissociative attachment, with the electron on what is lost, in eV", "methods_and_checks": ["A threshold is the least energy that an electron has to bring for the parts at rest, with no barrier or resonance calculated, and a negative one means that the step gives out energy. Single points in PySCF, in a triple-zeta basis with diffuse functions (quadruple zeta for CCSD(T)), on ωB97X-D3(BJ) structures, with a shared spin–orbit shift and, unless the value is vertical, zero-point energy. A member may never have been made. Each ion has the lowest form that any start reached. Other isomers weren't searched for, and may lie lower. Thresholds of attachment aren't checked against measurements."], "members": [{"member": "e⁻ + TiCp(NH2)3 → Ti(NH2)3 + Cp⁻", "ωB97M-V": 1.37, "PBE0-D3(BJ)": 1.47, "r²SCAN-D4": 1.64, "B2GP-PLYP-D3(BJ)": 1.74}, {"member": "e⁻ + ZrCp(NH2)3 → Zr(NH2)3 + Cp⁻", "ωB97M-V": 2.36, "PBE0-D3(BJ)": 2.25, "r²SCAN-D4": 2.19, "B2GP-PLYP-D3(BJ)": 2.45}, {"member": "e⁻ + HfCp(NH2)3 → Hf(NH2)3 + Cp⁻", "ωB97M-V": 2.62, "PBE0-D3(BJ)": 2.47, "r²SCAN-D4": 2.42, "B2GP-PLYP-D3(BJ)": 2.66}], "agreement": {"margin": 0.05, "all methods": {"on_each_member's_sign": {"agree": 3, "disagree": 0}, "on_each_pair's_order": {"agree": 3, "disagree": 0}}, "PBE0-D3(BJ) against ωB97M-V": {"on_each_member's_sign": {"agree": 3, "disagree": 0}, "on_each_pair's_order": {"agree": 3, "disagree": 0}, "mean_difference": -0.0533, "mean_absolute_difference_as_percent_of_the_mean_size": 5.7, "mean_absolute_difference_in_changes_between_members_as_percent_of_their_mean_size": 20.0}, "r²SCAN-D4 against ωB97M-V": {"on_each_member's_sign": {"agree": 3, "disagree": 0}, "on_each_pair's_order": {"agree": 3, "disagree": 0}, "mean_difference": -0.0333, "mean_absolute_difference_as_percent_of_the_mean_size": 10.1, "mean_absolute_difference_in_changes_between_members_as_percent_of_their_mean_size": 37.6}, "B2GP-PLYP-D3(BJ) against ωB97M-V": {"on_each_member's_sign": {"agree": 3, "disagree": 0}, "on_each_pair's_order": {"agree": 3, "disagree": 0}, "mean_difference": 0.167, "mean_absolute_difference_as_percent_of_the_mean_size": 7.9, "mean_absolute_difference_in_changes_between_members_as_percent_of_their_mean_size": 26.4}}}, {"quantity": "the threshold at 0 K of dissociative ionisation, in eV", "methods_and_checks": ["A threshold is the least energy that an electron has to bring for the parts at rest, with no barrier or resonance calculated, and a negative one means that the step gives out energy. Single points in PySCF, in a triple-zeta basis with diffuse functions (quadruple zeta for CCSD(T)), on ωB97X-D3(BJ) structures, with a shared spin–orbit shift and, unless the value is vertical, zero-point energy. A member may never have been made. Each ion has the lowest form that any start reached. Other isomers weren't searched for, and may lie lower. The check that follows covers only the members that are marked as within it. On 16 measured thresholds of dissociative ionisation (of halomethanes, three hydrides and three carbonyls), ωB97M-V is off by a mean of 0.25 eV (2.1%), which passes the limit of 3% that was set beforehand, as do its trends."], "members": [{"member": "e⁻ + TiCp(NH2)3 → Ti(NH2)3⁺ + Cp + 2 e⁻", "ωB97M-V": 9.64, "PBE0-D3(BJ)": 9.57, "r²SCAN-D4": 9.51, "B2GP-PLYP-D3(BJ)": 9.84}, {"member": "e⁻ + ZrCp(NH2)3 → Zr(NH2)3⁺ + Cp + 2 e⁻", "ωB97M-V": 9.86, "PBE0-D3(BJ)": 9.71, "r²SCAN-D4": 9.63, "B2GP-PLYP-D3(BJ)": 10.02}, {"member": "e⁻ + HfCp(NH2)3 → Hf(NH2)3⁺ + Cp + 2 e⁻", "ωB97M-V": 10.17, "PBE0-D3(BJ)": 9.99, "r²SCAN-D4": 9.95, "B2GP-PLYP-D3(BJ)": 10.28}], "agreement": {"margin": 0.05, "all methods": {"on_each_member's_sign": {"agree": 3, "disagree": 0}, "on_each_pair's_order": {"agree": 3, "disagree": 0}}, "PBE0-D3(BJ) against ωB97M-V": {"on_each_member's_sign": {"agree": 3, "disagree": 0}, "on_each_pair's_order": {"agree": 3, "disagree": 0}, "mean_difference": -0.133, "mean_absolute_difference_as_percent_of_the_mean_size": 1.3, "mean_absolute_difference_in_changes_between_members_as_percent_of_their_mean_size": 20.8}, "r²SCAN-D4 against ωB97M-V": {"on_each_member's_sign": {"agree": 3, "disagree": 0}, "on_each_pair's_order": {"agree": 3, "disagree": 0}, "mean_difference": -0.193, "mean_absolute_difference_as_percent_of_the_mean_size": 2.0, "mean_absolute_difference_in_changes_between_members_as_percent_of_their_mean_size": 18.9}, "B2GP-PLYP-D3(BJ) against ωB97M-V": {"on_each_member's_sign": {"agree": 3, "disagree": 0}, "on_each_pair's_order": {"agree": 3, "disagree": 0}, "mean_difference": 0.157, "mean_absolute_difference_as_percent_of_the_mean_size": 1.6, "mean_absolute_difference_in_changes_between_members_as_percent_of_their_mean_size": 17.0}}}, {"quantity": "the threshold at 0 K of dissociative attachment, with the electron on what remains, in eV", "methods_and_checks": ["A threshold is the least energy that an electron has to bring for the parts at rest, with no barrier or resonance calculated, and a negative one means that the step gives out energy. Single points in PySCF, in a triple-zeta basis with diffuse functions (quadruple zeta for CCSD(T)), on ωB97X-D3(BJ) structures, with a shared spin–orbit shift and, unless the value is vertical, zero-point energy. A member may never have been made. Each ion has the lowest form that any start reached. Other isomers weren't searched for, and may lie lower. Thresholds of attachment aren't checked against measurements."], "members": [{"member": "e⁻ + TiCp(NH2)3 → Ti(NH2)3⁻ + Cp", "note": "The methods disagree on the spin of Ti(NH2)3⁻: the triplet is lower in PBE0-D3(BJ) and B2GP-PLYP-D3(BJ), by up to 0.10 eV. The relaxed Ti(NH2)3⁻ is taken as the singlet in every method. In ωB97M-V, Ti(NH2)3⁻ is a mixture of spins (⟨S²⟩ is 0.34, against 0.00 for a pure singlet), and no energy is corrected for that.", "ωB97M-V": 3.29, "PBE0-D3(BJ)": 3.42, "r²SCAN-D4": 3.47, "B2GP-PLYP-D3(BJ)": 3.8}, {"member": "e⁻ + ZrCp(NH2)3 → Zr(NH2)3⁻ + Cp", "ωB97M-V": 4.06, "PBE0-D3(BJ)": 3.96, "r²SCAN-D4": 3.89, "B2GP-PLYP-D3(BJ)": 4.08}, {"member": "e⁻ + HfCp(NH2)3 → Hf(NH2)3⁻ + Cp", "ωB97M-V": 4.2, "PBE0-D3(BJ)": 4.04, "r²SCAN-D4": 4.03, "B2GP-PLYP-D3(BJ)": 4.18}], "agreement": {"margin": 0.05, "all methods": {"on_each_member's_sign": {"agree": 3, "disagree": 0}, "on_each_pair's_order": {"agree": 3, "disagree": 0}}, "PBE0-D3(BJ) against ωB97M-V": {"on_each_member's_sign": {"agree": 3, "disagree": 0}, "on_each_pair's_order": {"agree": 3, "disagree": 0}, "mean_difference": -0.0433, "mean_absolute_difference_as_percent_of_the_mean_size": 3.4, "mean_absolute_difference_in_changes_between_members_as_percent_of_their_mean_size": 31.9}, "r²SCAN-D4 against ωB97M-V": {"on_each_member's_sign": {"agree": 3, "disagree": 0}, "on_each_pair's_order": {"agree": 3, "disagree": 0}, "mean_difference": -0.0533, "mean_absolute_difference_as_percent_of_the_mean_size": 4.5, "mean_absolute_difference_in_changes_between_members_as_percent_of_their_mean_size": 38.5}, "B2GP-PLYP-D3(BJ) against ωB97M-V": {"on_each_member's_sign": {"agree": 3, "disagree": 0}, "on_each_pair's_order": {"agree": 3, "disagree": 0}, "mean_difference": 0.17, "mean_absolute_difference_as_percent_of_the_mean_size": 4.8, "mean_absolute_difference_in_changes_between_members_as_percent_of_their_mean_size": 58.2}}}]}